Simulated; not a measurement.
{"formula": "Ba4TiP4", "space_group": "P-43n", "property": "refractive index and optical absorption", "method": {"name": "r²SCAN+rVV10 by independent particles, moved to HSE06's gap, without excitons, local fields, phonons or spin–orbit coupling", "program": "dft", "known_error": "In our tests on 54 crystals with direct gaps over 1.2 eV, it missed the refractive index measured below the gap by 3% on average, while Abbe numbers were about a quarter too high, and absorption near the edge was often only half the measured."}, "notes": ["The onsets share the error of HSE06's gap. In our tests on 150 semiconductors to which it gave 1 to 4 eV, HSE06 missed the measured gap by 0.3 eV on average, and was up to about 1 eV too narrow in ionic ones.", "The remaining notes are on the crystal's structure and ground state.", "The gap in r²SCAN+rVV10 is typically 20 to 30% too narrow, by our tests."], "caution": "Some of these results are doubtful; see the notes after them.", "values": {"refractive_index_at_long_wavelengths": 2.85, "electronic_permittivity": 8.14, "refractive_index_at_589_nm": 3.73, "abbe_number": null, "onset_of_direct_absorption_at_1_per_μm_eV": 1.71, "onset_above_band_gap_eV": 0.03, "onset_of_direct_absorption_at_10_per_μm_eV": 1.96, "direct_absorption_at_589_nm_per_μm": 18, "efficiency_of_an_ideal_solar_cell_0.5_μm_thick_by_direct_absorption_percent": 28.3}, "structure": {"cell": {"a": 13.169}, "sites": [["Ba", "8e", 0.1493, 0.1493, 0.1493], ["Ba", "24i", 0.0911, 0.3508, 0.8634], ["Ti", "2a", 0, 0, 0], ["Ti", "6c", 0.25, 0.5, 0], ["P", "8e", 0.3952, 0.3952, 0.3952], ["P", "24i", 0.1039, 0.3501, 0.6109]], "relaxed_in": "r²SCAN+rVV10", "starting_structure": "a measured one from the Crystallography Open Database"}, "ground_state": {"method": "r²SCAN+rVV10", "program": "dft", "energy_above_hull_meV_per_atom": 0, "magnetic_order": "none"}, "notes_on_the_results": {"notes": ["Every transition is moved up by 0.40 eV, which makes the least direct gap 1.68 eV, as in HSE06. That is also its band gap.", "The transition across r²SCAN+rVV10's least direct gap, at Γ, is weak: its Kane energy 2|p|²/m is 0.36 eV, as a mean over polarisations. Several states lie at each end, and the Kane energy is summed over those at one end. The first transition at that point whose mean Kane energy is 1 eV or more lies 0.47 eV higher.", "Up to 9 eV, the mean ε₂, smoothed, has peaks of 8.5 at 2.4 eV, 8.5 at 3.0 eV and 7.7 at 4.7 eV.", "Light of 589 nm lies above the direct gap, so the index there is the real part of a complex one, which we haven't tested and which can change fast with the wavelength. The index doesn't rise from 656 nm to 486, where it is 3.74 and 3.03, so it has no Abbe number.", "Sunlight (AM1.5G) offers 23.0 mA/cm² above the band gap of 1.68 eV, of which a film 500 nm thick on a mirror, with no reflection at its front, absorbs 22.2. With only the radiative loss of a perfect absorber with that gap, a film's efficiency would be 28.3%."]}, "run_times": {"this_property": ["HSE06 single point (72 atoms, 4 k-points): 66 s on 32 vCPUs (AMD EPYC).", "r²SCAN+rVV10 single point with independent-particle optics (72 atoms, 3×3×3 k-mesh, 592 empty bands): 57 min on 32 vCPUs (Intel Xeon).", "r²SCAN+rVV10 single point with independent-particle optics (72 atoms, 3×3×3 k-mesh, 1 k-point for the optics, 314 empty bands): 4.8 min on 16 vCPUs (AMD EPYC).", "Together these used 32 vCPU-hours."]}}